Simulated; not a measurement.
{"formula": "NH4V3O7", "space_group": "P-1", "property": "relaxed structure and formation energy", "method": {"name": "r²SCAN+U+rVV10 (U = 1 eV on V)", "program": "dft", "known_error": "On oxides and halides with a U in our tests, it missed measured formation enthalpies by 0.03 eV per atom and volumes by 2% on average. Its competing phases and elements may have used any of our builds. Put on one zero, their energies agreed within 0.13 meV per atom in nine of ten, but about one magnetic run in fifty ended in another state."}, "notes": ["The hull is built from a list of measured and predicted phases of these elements, in the same method. Most of those were relaxed by a learned potential and then loosely by DFT, which in a few left the potential's cell as it was.", "The energies of the metals with a U, and of O₂, F₂ and Cl₂, each have a shift that is fitted to measured formation enthalpies.", "The formation energy leaves out zero-point energy, which matters with so much hydrogen, and in our tests those of compounds rich in N–H bonds lay 0.06 to 0.19 eV per atom below their measured enthalpies.", "A label such as H1 counts that element's sites, in the structure's order.", "The formation energy is relative to N₂ molecules, H₂ molecules, V's fitted energy and O₂'s fitted energy.", "In our tests on six oxides and oxyhalides of Ti or V with one d electron, the gap in r²SCAN with a U was 0.1 to 0.7 eV too narrow in three, but about 0.8 too wide in the three whose measured gaps are only 0.1 to 0.2 eV.", "r²SCAN+U+rVV10 can choose the wrong magnetic order, or give one to a crystal that really has none.", "A U can give moments to a compound with one d electron that really has none, as it does the metal SrVO₃, and VO₂, whose ions really pair."], "caution": "Some of these results are doubtful; see the notes after them.", "structure": {"cell": {"a": 3.712, "b": 8.264, "c": 9.9, "alpha": 92.7, "beta": 100.34, "gamma": 102.78}, "sites": [["N", "2i", 0.0761, 0.2634, 0.4176], ["H", "2i", 0.0539, 0.6496, 0.628], ["H", "2i", 0.1103, 0.8139, 0.5341], ["H", "2i", 0.1713, 0.1978, 0.3461], ["H", "2i", 0.2961, 0.3229, 0.4937], ["V", "2i", 0.286, 0.8486, 0.2305], ["V", "2i", 0.3446, 0.139, 0.0541], ["V", "2i", 0.3875, 0.4388, 0.8283], ["O", "2i", 0.1342, 0.6143, 0.1581], ["O", "2i", 0.1969, 0.8955, 0.9954], ["O", "2i", 0.2599, 0.1862, 0.8289], ["O", "2i", 0.3348, 0.4889, 0.671], ["O", "2i", 0.3703, 0.8481, 0.3961], ["O", "2i", 0.3958, 0.0967, 0.2208], ["O", "2i", 0.4715, 0.3709, 0.0724]], "relaxed_in": "r²SCAN+U+rVV10 (U = 1 eV on V)", "before_relaxation": {"source": "a calculated one from the Materials Project", "space_group": "C2/m", "cell": {"a": 16.535, "b": 3.801, "c": 12.533, "beta": 127.6}, "sites": [["N", "4i", 0.1676, 0, 0.0805], ["H", "4i", 0.1822, 0, 0.173], ["H", "4i", 0.2355, 0, 0.0945], ["H", "8j", 0.1235, 0.2179, 0.0239], ["V", "4i", 0.0562, 0, 0.67], ["V", "4i", 0.2067, 0, 0.5504], ["V", "4i", 0.441, 0, 0.7255], ["O", "4i", 0.0708, 0, 0.3324], ["O", "4i", 0.1022, 0, 0.5751], ["O", "4i", 0.1593, 0, 0.8282], ["O", "4i", 0.3014, 0, 0.498], ["O", "4i", 0.3139, 0, 0.7172], ["O", "4i", 0.4724, 0, 0.1061], ["O", "4i", 0.477, 0, 0.3417]]}}, "values": {"formation_energy_eV_per_atom": -1.759, "energy_above_hull_meV_per_atom": 40, "band_gap_eV": 0.91, "gap_is_direct": false, "least_direct_gap_eV": 0.92, "density_g_per_cm3": 3.24, "volume_Å3_per_atom": 9.67, "magnetic_order": "ferromagnetic", "kind_of_order_is_decided_in_this_method": false, "net_moment_μB_per_formula_unit": 2.0, "dimensions_of_bonding": 2, "is_polar": false, "nearest_neighbours_Å": {"N–H": 1.02, "V–O": 1.61}, "neighbours": {"N": "4 H (1 at 1.02 and 3 at 1.03 Å)", "H1, H2 and H3": "1 N at 1.03 Å, facing 1 O at 1.81 to 1.88 Å (N–H···O 150 to 174°)", "H4": "1 N at 1.02 Å, facing 1 O at 2.14 Å (N–H···O 133°)", "V1": "6 O (1 at 1.61, 4 at 1.96 to 2.01 and 1 at 2.35 Å) [VO₆ octahedron, uneven bonds, angles 73 to 107°]", "V2 and V3": "6 O (5 at 1.62 to 2.04 and 1 at 2.26 to 2.49 Å) [VO₆ octahedron, uneven bonds, angles 72 to 110°]", "O1": "3 V (1 at 1.90, 1 at 1.92 and 1 at 1.96 Å)", "O2": "4 V (2 at 1.93, 1 at 1.99 and 1 at 2.35 Å)", "O3": "4 V (2 at 1.96, 1 at 2.04 and 1 at 2.26 Å)", "O4 and O5": "1 V at 1.61 to 1.62 Å", "O6": "2 V at 1.69 and 2.01 Å (109° apart)", "O7": "3 V (1 at 1.74, 1 at 1.86 and 1 at 2.49 Å, the nearest two 152° apart)"}, "shortest_distances_of_other_pairs_Å": {"V–V": 2.98}, "lowest_mixture_of_other_formulas": [{"formula": "V(OH)3", "space_group": "R-3", "share_of_atoms": 0.467, "formation_energy_eV_per_atom": -1.631, "structure_is_by_analogy": true}, {"formula": "V3O5(OH)", "space_group": "Cm", "share_of_atoms": 0.333, "formation_energy_eV_per_atom": -2.308, "structure_is_by_analogy": true}, {"formula": "VO(OH)", "space_group": "Pnma", "share_of_atoms": 0.133, "formation_energy_eV_per_atom": -2.016, "structure_is_from": "the Materials Project"}, {"formula": "N2", "share_of_atoms": 0.067}], "energy_above_that_mixture_meV_per_atom": 40}, "notes_on_the_results": {"notes": ["DFT reaches this structure both by itself and after a learned potential has taken the relaxation's first steps. No distortion of lower symmetry was looked for, except any that an order of spins or orbitals brings, so the crystal may be unstable against one.", "The crystal's relaxation began in space group C2/m with 30 atoms in the primitive cell, and didn't keep that symmetry.", "Through its 6 O, V1 shares edges with 5 V, and corners with 2 V (V–O–V 143°). Through its 6 O, V2 shares edges with 6 V, and corners with 3 V (V–O–V 148 to 152°). Through its 6 O, V3 shares edges with 4 V, and corners with 3 V (V–O–V 152°). That count leaves out N.", "The strongest bonds, judged by their lengths, form layers and separate NH₄ groups, and the shortest contact between those is H–O at 1.81 Å. Between atoms other than H it is N–O at 2.75 Å.", "Another structure of this formula, one from the Materials Project in space group C2/m, lies 5 meV per atom above the crystal, which counts as a tie, and has nearly the same volume.", "The magnetic order is undecided, since an order that lay near or below parallel spins in rougher runs has no final run on this structure.", "Occupations of the d shells' natural orbitals, out of 1 for each spin, with U = 1 eV on V: V3, majority 0.41, 0.38, 0.33 × 2, 0.30 and minority 0.37, 0.32, 0.30, 0.28, 0.20; V2, majority 0.89, 0.37, 0.34, 0.29, 0.22 and minority 0.32, 0.27, 0.20, 0.18, 0.12; V1, majority 0.94, 0.37, 0.30, 0.29, 0.25 and minority 0.32, 0.25, 0.24, 0.23, 0.09.", "The electrons with a U may settle in several states, and this is the lowest that a search found in this cell.", "The band gap is indirect, from a point near k = (−0.47, 0.37, 0.37) to a point near k = (0.41, −0.7, 0.23). At their nearest, the two edges' k-points lie 0.27 Å⁻¹ apart. Both edges of the gap belong to the majority spin. The least direct gap within one spin lies at a point near k = (−0.49, 0.27, 0.34). Here k is in the reciprocal axes of the conventional cell."]}, "run_times": {"relaxation_and_ground_state": ["The learned potential PET-OMat, first guess at the structure, which DFT may not use (30 atoms): 16 s on 4 vCPUs (AMD EPYC).", "r²SCAN+U+rVV10 single point, 4 runs (30 atoms, 36 k-points): from 10 s (light settings) to 23 s (spin-polarised) on 4 vCPUs, summing to 68 s.", "r²SCAN+U+rVV10 single point, 89 runs: from 9 s (30 atoms, 36 k-points, spin-polarised, light settings) to 1.9 min (120 atoms, 24 k-points, spin-polarised, light settings) on 16 vCPUs (AMD EPYC), summing to 38 min.", "r²SCAN+U+rVV10 search for the lowest filling of the orbitals, 2 runs (30 atoms, 16 k-points, spin-polarised, light settings): 92 s each on 4 vCPUs (Intel Xeon).", "r²SCAN+U+rVV10 search for the lowest filling of the orbitals, 2 runs (spin-polarised, light settings): 24 s (30 atoms, 12 k-points) and 25 s (60 atoms, 6 k-points) on 16 vCPUs (AMD EPYC).", "r²SCAN+U+rVV10 relaxation (30 atoms, 36 k-points, spin-polarised, 13 steps): 8 s on one H100 GPU.", "r²SCAN+U+rVV10 relaxation, 23 runs (spin-polarised): from 14 s (30 atoms, 120 k-points, 2 steps) to 4.4 min (60 atoms, 40 k-points, 9 steps) on 16 vCPUs (AMD EPYC), summing to 32 min.", "r²SCAN+U+rVV10 single point with band energies, 3 runs (30 atoms, 160 k-points, spin-polarised): from 33 s (bands at 15 k-points) to 70 s (bands at 277 k-points) on 16 vCPUs (AMD EPYC), summing to 2.6 min.", "Together these used 20 vCPU-hours and 8 s of an H100."]}}